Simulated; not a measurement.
{"formula": "PaRuZn2", "space_group": "P2_1/m", "property": "plasma frequency and Fermi velocity", "method": {"name": "r²SCAN", "program": "The DFT code and BoltzTraP2 26.3.1", "known_error": "In our tests on 28 metals, its plasma frequencies missed the measured ones by 13% in the median and were mostly too high, most of all in the magnets Fe and FeSn, at 1.7 and 2.6 times the measured."}, "notes": ["BoltzTraP2 interpolated the bands from 1092 irreducible k-points. The sums over the Fermi surface are at 300 K, without spin–orbit coupling. The plasma frequency is Drude's, unscreened. All electrons are taken to have one mean free path λ, which isn't calculated. Correlations that make electrons heavier are left out.", "In reality an actinide's 5f bands are much changed by spin–orbit coupling and by correlation, which are left out, so these figures are only a rough guide wherever those bands reach the Fermi level.", "The remaining notes are on the crystal's structure and ground state.", "Few compounds of Pa have been made, so a missing competing phase is likelier than usual.", "DFT can miss strong correlation in the 5f bands of protactinium, so the real states at the Fermi level may be quite different."], "structure": {"cell": {"a": 4.638, "b": 6.508, "c": 4.908, "beta": 107.75}, "sites": [["Pa", "2e", 0.0373, 0.25, 0.1464], ["Ru", "2e", 0.8952, 0.25, 0.6423], ["Zn", "4f", 0.4154, 0.0522, 0.7252]], "relaxed_in": "r²SCAN", "starting_structure": "a calculated one from the Open Quantum Materials Database"}, "values": {"plasma_frequency_eV": 2.66, "rms_fermi_velocity_1e5_m_per_s": 3.38, "resistivity_times_mean_free_path_1e-16_ohm_m2": 25.1, "lowest_plasma_frequency_eV": 2.11, "highest_plasma_frequency_eV": 3.25, "resistivity_times_mean_free_path_along_best_axis_1e-16_ohm_m2": 18.6, "resistivity_times_mean_free_path_along_worst_axis_1e-16_ohm_m2": 36.4}, "ground_state": {"method": "r²SCAN", "program": "dft", "energy_above_hull_meV_per_atom": 0, "magnetic_order": "none"}, "notes_on_the_results": {"notes": ["The plasma frequency is 3.25 eV along b, 2.48 at 9° from c and 2.11 at 9° from the normal to the bc plane, with a root mean square of 2.66. On their own k-mesh, these sums have 0.42 states per eV and atom at the Fermi level.", "The resistivity times λ is 18.6 × 10⁻¹⁶ Ω m² along b, 26.0 at 10° from c and 36.4 at 10° from the normal to the bc plane, with a harmonic mean of 25.1."]}, "run_times": {"this_property": ["r²SCAN single point with band energies, 5 runs (8 atoms, 320 k-points): from 15 s (bands at 150 k-points) to 35 s (bands at 1,092 k-points) on 16 vCPUs (Intel Xeon), summing to 1.9 min.", "BoltzTraP2, band interpolation and Boltzmann transport, 3 runs (8 atoms, 4 bands): from 2 s (150 irreducible k-points) to 7 s (1,092 irreducible k-points) on 4 vCPUs (Intel Xeon), summing to 14 s.", "Together these used 31 vCPU-minutes."]}}